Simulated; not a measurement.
{"formula": "K2O", "space_group": "Fm-3m", "property": "elastic stiffness", "method": {"name": "r²SCAN, from the stresses under strains of about 1% with the atoms relaxed, at 0 K", "program": "dft", "known_error": "In our tests of r²SCAN on semiconductors and insulators without moments, the bulk modulus was typically 6% from the measured one (167 crystals), and the shear modulus 4%, mostly too high (57)."}, "notes": ["The constants are the independent ones, in Voigt's notation.", "The first three moduli are a polycrystal's, as Hill's means of Reuss's and Voigt's bounds, and they give the sound speeds and the Debye temperature. The hydrostatic bulk modulus is a single crystal's, in the limit of zero pressure. The minimum conductivity is Cahill's estimate of what vibrations alone would carry in the same solid fully disordered, at high temperature, and isn't the crystal's.", "An elastically stable crystal can still have unstable vibrations.", "The remaining notes are on the crystal's structure and ground state.", "The gap in r²SCAN is typically 20 to 30% too narrow, by our tests."], "values": {"bulk_modulus_GPa": 32.5, "shear_modulus_GPa": 14.8, "young_modulus_GPa": 38.7, "poisson_ratio": 0.3, "elastically_stable": true, "elastic_constants_GPa": {"C11": 67.5, "C12": 15.0, "C44": 9.9}, "density_g_per_cm3": 2.43, "hydrostatic_bulk_modulus_GPa": 32.5, "bulk_modulus_bounds_GPa": [32.5, 32.5], "shear_modulus_bounds_GPa": [13.2, 16.4], "universal_anisotropy_index": 1.2, "bulk_over_shear_modulus": 2.19, "young_moduli_along_x_y_z_GPa": [62.0, 62.0, 62.0], "linear_compressibilities_along_x_y_z_per_TPa": [10.3, 10.3, 10.3], "longitudinal_sound_speed_km_per_s": 4.64, "transverse_sound_speed_km_per_s": 2.47, "mean_sound_speed_km_per_s": 2.76, "debye_temperature_K": 296, "minimum_lattice_thermal_conductivity_W_per_m_K": 0.69}, "measured": ["Measured: density 2.32 g/cm³ (CaF2 type).", "Measured: density 2.33 g/cm³ (fluorite, X-ray).", "Measured: density 2.35 g/cm³ (cubic, 298 K)."], "structure": {"cell": {"a": 6.363}, "sites": [["K", "8c", 0.25, 0.25, 0.25], ["O", "4a", 0, 0, 0]], "relaxed_in": "r²SCAN", "starting_structure": "a measured one from the Crystallography Open Database"}, "ground_state": {"method": "r²SCAN", "program": "dft", "energy_above_hull_meV_per_atom": 0, "magnetic_order": "none"}, "run_times": {"this_property": ["r²SCAN relaxation in a fixed cell for the elastic constants, 2 runs (3 atoms, 7×7×7 k-mesh, 3 steps): 3 to 7 s each on 4 vCPUs (Intel Xeon)."]}}